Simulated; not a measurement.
{"property": "binding energies and charge levels of a defect pair", "host": "zinc-blende GaAs", "formula": "GaAs", "space_group": "F-43m", "defect": "S on a site of As next to a vacancy of As", "symbol": "S_As–v_As", "method": "The defects' values and the gaps are calculated by DFT, and not measured. The main ones are the hybrid HSE06's, with r²SCAN's beside them where those were obtained. The program is the DFT code, a plane-wave PAW code, at 420 eV, with one mean-value k-point in each supercell. In every functional the cell is held at r²SCAN's lattice, and the host's sites and the distances between them are r²SCAN's. At each charge r²SCAN relaxed many starts in the small cell (sites, bonds made or broken, spins and random moves), and the best of those in the main cell. HSE06 then relaxed the best few at the charges that might be stable, with further starts where a carrier might settle on one atom. In the main cell the lowest states' energies add r²SCAN's change from that k-point to a 2×2×2 mesh. Charged cells have Kumagai and Oba's correction (Phys. Rev. B 89, 195205), by our own code, with the static permittivity. Band edges are the perfect crystal's in the same functional, a hybrid's from a coarse mesh plus r²SCAN's change to a fine one, and they aren't shifted to the measured gap. As a check of the size, r²SCAN's lowest structures were relaxed again in the large cell. There is no spin–orbit coupling, dispersion term or vibrational energy. Each run's spin is collinear and fixed. Open shells with no net spin were tried only on dangling bonds in a covalent crystal, or where some moments had turned over by themselves. Holes on separate anions were mostly tried only with parallel spins, so their net spin is undecided.", "known_error": "Against 60 measured levels of pairs, most of them in Si and none a deep one in an oxide, this method's HSE06 missed by 0.09 eV on average and by at most 0.42, so close levels or spins may be in the wrong order, and 14 of the 60 came out metastable or at or beyond a band's edge. Against 18 measured binding energies HSE06 missed by 0.21 eV on average and by at most 0.74, nearly always binding too strongly. Other functionals' values weren't checked against measurements. Levels in wide-gap oxides and nitrides are probably less sure, since they move with the share of exact exchange. The large cell moved about 95% of r²SCAN's levels and bindings by 0.09 eV or less, though it tends to move a layered host's further. Searching 61 defects again, with three times the random moves, found a lower state in HSE06 for 5 of them, by 0.2 to 0.5 eV, and at 7 of 183 stable charges.", "definitions": "The two parts are nearest neighbours of their kinds of site, and an interstitial lies beside its partner or on an atom beside it. A binding energy is the separate parts' energy less the pair's, so it's positive where they attract. At a fixed charge the parts share it in the cheapest way that their counted states allow, which may leave a hole (h⁺) or an electron (e⁻) to the crystal. At a given Fermi level each has its own stable charge, and electrons come and go at that level. A neutral defect is the lowest of its neutral state and its charged ones with their carriers given to the crystal, at the band's edge or self-trapped. Each charge has the lowest sites, shape and spin that were found for it, so a level may join states on unlike sites. Levels are thermodynamic. Stable charges, structures and unlabelled values are HSE06's. A level at or just beyond an edge is of a localised state, and may lie inside the real gap, above all where HSE06's is too narrow. Another functional's values are for the same charges, from its own valence band, and may lie outside its own gap. They're left out where no such state was obtained in it, or its lowest isn't counted. A state isn't counted if a carrier has over 30% of its weight spread on the far half of the atoms, so shallow, hydrogen-like levels are missing, and such a donor or acceptor shows as charged across the gap. Nor is one in which the host breaks down at an extreme charge, by joining its anions with more holes than the parts bring or by further atoms leaving their sites, though most that have a milder charge's shape do count, as do most pairs with v_O at +2. Such states weren't searched in full. A state's energy is its cell's less the perfect cell's, with its electrons exchanged at the valence band's top and no reservoir for its atoms. Its nearest atoms are in Å from its middle. An atom's moment is the spin in its share of the cell, which can be a neighbour's dangling bond's. A small v is a vacancy.", "notes_with_values_in_HSE06_unless_they_name_another_method": ["Some of these results are doubtful; see the notes after them."], "band_gap_eV": {"HSE06": 1.35, "r2SCAN": 0.96}, "binding_energies": {"at_fixed_charge": [{"reaction": "S_As(+1) + v_As(+1) → S_As–v_As(+2)", "binding_eV": {"HSE06": -0.07, "r2SCAN": -0.07, "r2SCAN_in_the_large_cell": -0.07}}, {"reaction": "S_As(+1) + v_As(-1) → S_As–v_As(0)", "binding_eV": {"HSE06": 0.56, "r2SCAN": 0.56, "r2SCAN_in_the_large_cell": 0.56}}, {"reaction": "S_As(+1) + v_As(-1) + e⁻ → S_As–v_As(-1)", "doubt": "Undecided, since in HSE06 it would move by +0.5 eV with the rearranged states that aren't counted.", "binding_eV": {"HSE06": 0.61}}], "by_fermi_level_in_HSE06": [{"fermi_level": "the valence band's top", "reaction": "S_As(+1) + v_As(+3) + 2 e⁻ → S_As–v_As(+2)", "binding_eV": {"HSE06": -0.21}}, {"fermi_level": "mid-gap", "reaction": "S_As(+1) + v_As(+1) + 2 e⁻ → S_As–v_As(0)", "binding_eV": {"HSE06": 0.36}}, {"fermi_level": "the conduction band's bottom", "reaction": "S_As(+1) + v_As(-1) + e⁻ → S_As–v_As(-1)", "doubt": "Undecided, since in HSE06 it would move by +0.7 eV with the rearranged states that aren't counted.", "binding_eV": {"HSE06": 0.61}}], "between_neutral_defects_in_HSE06": {"binding_eV": {"HSE06": 1.3}, "with_their_carriers_in_the_crystal": ["S_As(+1)"]}}, "stable_charges_in_HSE06": [2, 0, -1], "charge_transition_levels": [{"transition": "(+2/0)", "above_valence_band_eV": {"HSE06": 0.46, "r2SCAN": 0.24, "r2SCAN_in_the_large_cell": 0.23}, "below_conduction_band_in_HSE06_eV": 0.89}, {"transition": "(0/-1)", "above_valence_band_eV": {"HSE06": 1.3, "r2SCAN": 1.02}, "below_conduction_band_in_HSE06_eV": 0.05}], "levels_of_metastable_charges_between": [{"transition": "(+2/+1)", "above_valence_band_eV": {"HSE06": 0.57, "r2SCAN": 0.3}, "below_conduction_band_in_HSE06_eV": 0.78}, {"transition": "(+1/0)", "above_valence_band_eV": {"HSE06": 0.35, "r2SCAN": 0.18}, "below_conduction_band_in_HSE06_eV": 1.0}], "parts_alone": {"S_As": {"stable_charges_in_HSE06": [1], "charge_transition_levels": []}, "v_As": {"stable_charges_in_HSE06": [3, 1, -1], "charge_transition_levels": [{"transition": "(+3/+1)", "above_valence_band_eV": {"HSE06": 0.07, "r2SCAN": -0.16, "r2SCAN_in_the_large_cell": -0.15}, "below_conduction_band_in_HSE06_eV": 1.28}, {"transition": "(+1/-1)", "above_valence_band_eV": {"HSE06": 0.78, "r2SCAN": 0.56, "r2SCAN_in_the_large_cell": 0.55}, "below_conduction_band_in_HSE06_eV": 0.57}], "levels_of_metastable_charges_between": [{"transition": "(+3/+2)", "above_valence_band_eV": {"HSE06": 0.24, "r2SCAN": -0.03, "r2SCAN_in_the_large_cell": -0.03}, "below_conduction_band_in_HSE06_eV": 1.11}, {"transition": "(+1/0)", "above_valence_band_eV": {"HSE06": 0.95, "r2SCAN": 0.68, "r2SCAN_in_the_large_cell": 0.68}, "below_conduction_band_in_HSE06_eV": 0.4}, {"transition": "(0/-1)", "above_valence_band_eV": {"HSE06": 0.61, "r2SCAN": 0.43, "r2SCAN_in_the_large_cell": 0.41}, "below_conduction_band_in_HSE06_eV": 0.74}]}}, "states": [{"method": "HSE06, with r²SCAN's change to the finer mesh in its energy", "charge": 4, "stable_for_fermi_levels_eV": null, "net_spin_μB": 0, "structure": "One S lies on a 4-fold site of As, with 4 Ga at 2.34 to 2.55 Å. A 4-fold site of As is empty, 4.06 Å from the S.", "energy_eV": {"HSE06": 8814.657}, "of_which_Kumagai_Oba_correction_eV": 1.023}, {"method": "HSE06, with r²SCAN's change to the finer mesh in its energy", "charge": 3, "stable_for_fermi_levels_eV": null, "net_spin_μB": 1, "structure": "One S lies on a 4-fold site of As, with 4 Ga at 2.46 to 2.49 Å. A 4-fold site of As is empty, 4.04 Å from the S. Its largest moments, in μB, are 0.46 on Ga.", "energy_eV": {"HSE06": 8814.512}, "of_which_Kumagai_Oba_correction_eV": 0.495}, {"method": "HSE06, with r²SCAN's change to the finer mesh in its energy", "charge": 2, "stable_for_fermi_levels_eV": [0.0, 0.46], "net_spin_μB": 0, "structure": "One S lies on a 4-fold site of As, with 4 Ga at 2.43 to 2.61 Å. A 4-fold site of As is empty, 3.99 Å from the S.", "energy_eV": {"HSE06": 8814.105}, "of_which_Kumagai_Oba_correction_eV": 0.159, "nearest_atoms": ["S -1.42 1.40 -0.02", "Ga 0.15 -0.41 1.02", "Ga 0.00 -2.56 -1.15", "Ga -0.03 2.87 -1.38", "Ga -2.88 0.05 -1.42", "Ga -2.84 2.84 1.42", "Ga 3.04 0.24 -1.61", "Ga 3.11 -3.10 1.71"], "next_state_found": {"method": "HSE06, with r²SCAN's change to the finer mesh in its energy", "higher_by_eV": {"HSE06": 0.03}, "net_spin_μB": 0, "structure": "One Ga lies between the sites, with 2 As at 2.50 Å and 1 Ga at 2.75 Å. One S lies on a 4-fold site of As, with 3 Ga at 2.38 to 2.41 Å. A 4-fold site of As is empty, 1.84 Å from the Ga and 4.02 Å from the S. A 4-fold site of Ga is empty, 1.06 Å from the Ga and 2.48 Å from the S. The two empty sites are 2.45 Å apart. Those two atoms are 3.46 Å apart."}}, {"method": "HSE06, with r²SCAN's change to the finer mesh in its energy", "charge": 1, "stable_for_fermi_levels_eV": null, "net_spin_μB": 1, "structure": "One S lies on a 4-fold site of As, with 3 Ga at 2.37 to 2.39 Å. One Ga lies between the sites, with 2 As at 2.55 to 2.68 Å and 2 Ga at 2.74 to 3.04 Å. A 4-fold site of As is empty, 4.06 Å from the S and 1.47 Å from the Ga. A 4-fold site of Ga is empty, 2.52 Å from the S and 1.20 Å from the Ga. The two empty sites are 2.45 Å apart. Those two atoms are 3.46 Å apart. Its largest moments, in μB, are 0.20 on Ga, 0.18 on Ga and 0.18 on Ga.", "energy_eV": {"HSE06": 8814.672}, "of_which_Kumagai_Oba_correction_eV": -0.005}, {"method": "HSE06, with r²SCAN's change to the finer mesh in its energy", "charge": 0, "stable_for_fermi_levels_eV": [0.46, 1.3], "net_spin_μB": 0, "structure": "One S lies on a 4-fold site of As, with 3 Ga at 2.38 Å. One Ga lies between the sites, with 2 As at 2.52 Å and 1 Ga at 2.58 Å. A 4-fold site of As is empty, 4.07 Å from the S and 1.81 Å from the Ga. A 4-fold site of Ga is empty, 2.53 Å from the S and 1.27 Å from the Ga. The two empty sites are 2.45 Å apart. Those two atoms are 3.72 Å apart.", "energy_eV": {"HSE06": 8815.023}, "of_which_Kumagai_Oba_correction_eV": 0, "nearest_atoms": ["S -0.81 1.67 -1.67", "Ga 0.90 -0.67 0.67", "Ga -2.16 -0.14 2.21", "Ga -2.16 -2.21 0.13", "As 2.02 1.51 1.23", "As 2.02 -1.23 -1.51", "Ga -2.18 3.03 -0.29", "Ga -2.18 0.29 -3.03", "Ga 0.58 3.04 -3.04", "Ga 0.87 -2.49 2.49"], "next_state_found": {"method": "HSE06, with r²SCAN's change to the finer mesh in its energy", "higher_by_eV": {"HSE06": 0.04}, "net_spin_μB": 0, "structure": "One S lies on a 4-fold site of As, with 3 Ga at 2.36 to 2.38 Å. One Ga lies between the sites, with 2 Ga at 2.52 to 2.68 Å and 2 As at 2.60 to 2.81 Å. A 4-fold site of As is empty, 4.09 Å from the S and 1.28 Å from the Ga. A 4-fold site of Ga is empty, 2.56 Å from the S and 1.42 Å from the Ga. The two empty sites are 2.45 Å apart. Those two atoms are 3.63 Å apart."}}, {"method": "HSE06, with r²SCAN's change to the finer mesh in its energy", "charge": -1, "stable_for_fermi_levels_eV": [1.3, 1.35], "net_spin_μB": 1, "structure": "One Ga lies between the sites, with 2 As at 2.58 to 2.59 Å and 3 Ga at 2.65 to 3.21 Å. One S lies on a 4-fold site of As, with 3 Ga at 2.37 to 2.38 Å. A 4-fold site of Ga is empty, 1.05 Å from the Ga and 2.55 Å from the S. A 4-fold site of As is empty, 1.62 Å from the Ga and 4.09 Å from the S. The two empty sites are 2.45 Å apart. Those two atoms are 3.41 Å apart. Of the host's other atoms, these have drawn together: Ga–Ga from 4.01 to 2.77 Å. Its largest moments, in μB, are 0.30 on Ga and 0.15 on Ga.", "energy_eV": {"HSE06": 8816.321}, "of_which_Kumagai_Oba_correction_eV": 0.166, "nearest_atoms": ["Ga 0.64 0.56 -0.57", "S -0.72 -1.64 1.65", "Ga -2.08 0.25 -2.20", "Ga -2.09 2.22 -0.25", "Ga 0.84 2.44 -2.43", "As 2.10 1.23 1.45", "As 2.11 -1.46 -1.23", "Ga 0.68 -3.00 3.00", "Ga -2.09 -2.99 0.25", "Ga -2.09 -0.24 2.99"], "next_state_found": {"method": "HSE06, with r²SCAN's change to the finer mesh in its energy", "higher_by_eV": {"HSE06": 0.04}, "net_spin_μB": 1, "structure": "One S lies on a 4-fold site of As, with 4 Ga at 2.40 to 2.67 Å. A 4-fold site of As is empty, 4.13 Å from the S. Of the host's other atoms, these have drawn together: Ga–Ga from 4.01 to 2.76 Å. Its largest moments, in μB, are 0.28 on Ga and 0.10 on Ga."}}], "search": {"charges_tried": [-2, -1, 0, 1, 2, 3, 4, 5, 6], "r2SCAN_relaxations_in_the_small_cell": 388, "r2SCAN_relaxations_in_the_main_cell": 87, "HSE06_relaxations": 22}, "host_crystal": {"lattice": "relaxed in r²SCAN", "primitive_cell_Å": ["2.8335 -2.8335 0.0000", "-2.8335 0.0000 -2.8333", "2.8335 2.8335 0.0000"], "atoms_Å": ["Ga 0.0000 0.0000 0.0000", "As 1.4167 -1.4167 -1.4167"], "static_permittivity_in_r2SCAN_xx_yy_zz": [13.6, 13.6, 13.6], "supercells": {"small": {"atoms": 64, "nearest_image_Å": 11.3}, "main": {"atoms": 216, "nearest_image_Å": 17.0, "matrix": [[3, 6, 3], [3, 0, 3], [3, 0, -3]], "k_point": [0.23, -0.23, -0.25]}, "large": {"atoms": 440, "nearest_image_Å": 23.7}}}, "notes_on_the_results": {"notes_with_values_in_HSE06_unless_they_name_another_method": ["S_As–v_As(0) has more of the host's atoms off their sites than at +4, so its further carriers may be held by the rearranged host as much as by the defect.", "S_As–v_As(-1) is metastable: in r²SCAN the same atoms are 0.56 eV lower as another defect, which isn't counted and wasn't itself searched. There: One S lies on a 4-fold site of As, with 3 Ga at 2.37 to 2.38 Å. One Ga lies on a 4-fold site of As, with 3 Ga at 2.39 to 2.47 Å. A 4-fold site of Ga is empty, 2.55 Å from the S and 2.47 Å from the Ga. Those two atoms are 4.14 Å apart. Its largest moments, in μB, are 0.13 on Ga.", "S_As–v_As(-1) is metastable: in HSE06 the same atoms are 0.41 eV lower as another defect, which isn't counted and wasn't itself searched. There: One S lies on a 4-fold site of As, with 3 Ga at 2.37 to 2.38 Å. One Ga lies 0.31 Å from a 4-fold site of As, with 3 Ga at 2.42 to 2.55 Å. A 4-fold site of Ga is empty, 2.56 Å from the S and 2.20 Å from the Ga. Those two atoms are 3.98 Å apart. Its largest moments, in μB, are 0.17 on Ga, 0.13 on Ga and 0.13 on Ga.", "S_As–v_As(-1) has more of the host's atoms off their sites than at +4, so its further carriers may be held by the rearranged host as much as by the defect.", "In HSE06, for Fermi levels from 1.16 to 1.35 eV, the atoms of S_As–v_As are lowest at the charge -2, by up to 0.66 eV, with an atom on or near another's site. That is taken as another defect and isn't counted, so the charges that are given as stable there are only metastable. There: One S lies on a 4-fold site of As, with 4 Ga at 2.41 to 2.52 Å. One Ga lies on a 4-fold site of As, with 3 Ga at 2.41 to 2.43 Å. A 4-fold site of Ga is empty, 4.77 Å from the S and 2.38 Å from the Ga. Those two atoms are 4.10 Å apart.", "No state of S_As–v_As(-2) was found, as each relaxation that ended had changed it into other defects or distorted the whole cell.", "In r²SCAN, at some Fermi levels, the atoms of v_As are lower as another defect of charge -3, which isn't counted. There: One Ga lies on a 4-fold site of As, with 3 Ga at 2.39 to 2.40 Å. A 4-fold site of Ga is empty, 2.54 Å from the Ga."]}, "run_times": ["search of many r²SCAN relaxations, four at a time, in the small cell, 14 runs (63 to 64 atoms): 811 to 3,155 s each on 16 vCPUs (AMD EPYC).", "r²SCAN relaxation, in the main cell: 72 s on 32 vCPUs (AMD EPYC).", "r²SCAN relaxation, in the main cell, 87 runs: 7 to 32 s each on one H100.", "HSE06 band edges, in the primitive cell (2 atoms): 15 s on 32 vCPUs (AMD EPYC).", "r²SCAN band edges, in the primitive cell, 2 runs (2 atoms): 6 to 25 s each on 32 vCPUs (AMD EPYC).", "HSE06 relaxation, in the main cell, 23 runs: 16 to 110 s each on one H100.", "r²SCAN single point, in the main cell on 2×2×2 k-points: 273 s on 32 vCPUs (AMD EPYC).", "r²SCAN single point, in the main cell on 2×2×2 k-points, 27 runs: 10 to 21 s each on one H100.", "r²SCAN single point, in the main cell, 13 runs: 5 to 9 s each on one H100.", "r²SCAN relaxation, in the large cell, 5 runs: 14 to 95 s each on one H100."]}